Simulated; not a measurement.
{"formula": "Ag2BeSnS4", "space_group": "I-42m", "property": "Pockels effect", "method": {"name": "r²SCAN perturbation theory for χ⁽²⁾, the Raman tensors, the Born charges and the vibrations at Γ, in a clamped cell at 0 K and at low optical frequency", "program": "The DFT code, with our own scripts for combining those by Veithen, Gonze and Ghosez's formula", "known_error": "In our tests on three crystals whose gaps in r²SCAN are under 1.5 eV, CdSe's r was 0.9 times the measured one, GaAs's 1.4 times, and CuCl's had the wrong sign."}, "notes": ["r is in Voigt's notation, with x, y and z along a, b and c. Symmetry gives the entries that aren't listed, and all change sign in the inverted crystal.", "Each largest value is over all polarisations of the light and directions of the field. The field's sense, which isn't given, is the one that makes r positive, and its parts' signs follow that.", "A field E changes the refractive index n by −n³rE/2.", "The values leave out spin–orbit coupling.", "The remaining notes are on the crystal's structure and ground state.", "r²SCAN puts Cu's and Ag's filled d levels too high, so such a compound's gap is typically 0.6 to 1.1 eV too narrow, and can close."], "values": {"largest_r_pm_per_V": 1.38, "largest_n3r_pm_per_V": 23.9, "largest_n3r_over_the_permittivity_along_the_field_pm_per_V": 2.39, "of_the_largest_r": {"light_polarised": "at θ = 45° from z and φ = 45° from x", "field": "at θ = 85° from z and φ = 45° from x", "electrons_part_pm_per_V": -1.05, "ions_part_pm_per_V": 2.43, "clamped_permittivity_along_the_field": 9.98, "vibrations_that_give_most": [{"frequency_cm-1": 179, "part_pm_per_V": 2.43, "kinetic_energy": "78% on S and 13% on Sn"}, {"frequency_cm-1": 54, "part_pm_per_V": 0.79, "kinetic_energy": "79% on Ag"}, {"frequency_cm-1": 322, "part_pm_per_V": -0.63, "kinetic_energy": "79% on S and 21% on Sn"}]}, "r_pm_per_V": {"r41": -1.37, "r63": -0.22}, "electrons_parts_pm_per_V": {"r41": 1.01, "r63": 1.06}, "ions_parts_pm_per_V": {"r41": -2.39, "r63": -1.28}, "refractive_indices_for_light_polarised": {"across c": 2.562, "along c": 2.617}}, "structure": {"cell": {"a": 5.25, "c": 12.269}, "sites": [["Ag", "4d", 0, 0.5, 0.25], ["Be", "2a", 0, 0, 0], ["Sn", "2b", 0, 0, 0.5], ["S", "8i", 0.2258, 0.2258, 0.108]], "relaxed_in": "r²SCAN", "starting_structure": "a calculated one, made by putting other elements into a structure from the Materials Project or the Crystallography Open Database and relaxing it with the learned potential PET-OMat"}, "ground_state": {"method": "r²SCAN", "program": "dft", "energy_above_hull_meV_per_atom": 36, "magnetic_order": "none"}, "notes_on_the_results": {"notes": ["The electrons' response keeps r²SCAN's own gap, which is about 0.8 eV on its k-mesh, though a mesh can miss the band edges. The cell is clamped, as above its acoustic resonances, so the part that a piezoelectric strain adds is left out.", "The product n³r is largest for about the same light and field as r.", "The ratio of n³r to the clamped permittivity along the field is largest for about the same light and field as r."]}, "run_times": {"this_property": ["r²SCAN DFPT Raman tensors and χ⁽²⁾ with their ground state (8 atoms, 5×5×5 k-mesh, 10×10×10 k-mesh for the density and further k-points of its own for the field's response): 5.4 min on 16 vCPUs (AMD EPYC).", "r²SCAN DFPT Γ-point phonons, permittivity and Born charges with their ground state (8 atoms, 243 k-points, further k-points of its own for the field's response): 3.4 min on 4 vCPUs (Intel Xeon 6975P-C).", "Together these used 1.7 vCPU-hours."]}}